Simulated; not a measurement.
{"formula": "LaMg11Ag", "space_group": "C2/m", "property": "Bader charges", "method": {"name": "r²SCAN, with Bader's analysis of the density", "program": "our DFT code", "known_error": "In our tests on over 100 crystals, our DFT code's and VASP's mean charges of an element differed by 0.01 e in the median, and by about 0.3 e at most, in perchlorates, where our DFT code's match a calculation with all the electrons."}, "notes": ["A Bader charge is not an oxidation state: in a salt it's usually smaller, and in an alloy it also counts how the atoms share the space.", "Our own script averages the atoms' charges, and gives any maximum of the density on a bond between two like atoms of a non-metal or metalloid to those atoms.", "Electrons between the atoms, as in an electride, count as an atom's unless the density has a maximum there."], "caution": "Some of these results are doubtful; see the notes after them.", "values": {"mean_charges_e": {"La": 1.1, "Mg": null, "Ag": -4.86}, "mean_basin_volumes_Å3": {"La": 29.7, "Mg": 15.8, "Ag": 63.7}, "electrons_outside_the_atoms_per_formula_unit": null}, "structure": {"cell": {"a": 5.746, "b": 14.529, "c": 7.755, "beta": 110.81}, "sites": [["La", "2a", 0, 0, 0], ["Mg", "2c", 0, 0, 0.5], ["Mg", "4e", 0.25, 0.25, 0], ["Mg", "8j", 0.1011, 0.3949, 0.2196], ["Mg", "8j", 0.1814, 0.1732, 0.3571], ["Ag", "2d", 0, 0.5, 0.5]], "relaxed_in": "r²SCAN", "starting_structure": "a calculated one from the Alexandria database"}, "ground_state": {"method": "r²SCAN", "program": "our DFT code", "energy_above_hull_meV_per_atom": 0, "magnetic_order": "none"}, "notes_on_the_results": {"notes": ["The density has maxima away from the nuclei, whose 3.68 electrons per formula unit belong to no atom.", "Some are so faint that a small change of the density could remove them. Mg has +0.68 e with them and about +0.34 without, so its charge is not settled.", "The basins leave out 12% of the cell, where the density is under 0.001 electrons per bohr³ or belongs to no atom."]}, "run_times": {"this_property": ["Our DFT code, r²SCAN single point with Bader charges (13 atoms, 375 k-points): 39 s on 16 vCPUs (AMD EPYC)."]}}